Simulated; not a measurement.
{"formula": "LaTiNbO6", "space_group": "P-31c", "property": "relaxed structure and formation energy", "method": {"name": "r²SCAN", "program": "dft", "known_error": "On oxides and halides in our tests, it missed measured formation enthalpies by 0.07 eV per atom and volumes by 1% on average. Its competing phases and elements may have used any of our builds. Put on one zero, their energies agreed within 0.13 meV per atom in nine of ten, but about one magnetic run in fifty ended in another state."}, "notes": ["A learned potential took the relaxation's first steps, and DFT finished it. No distortion of lower symmetry was looked for, except any that an order of spins or orbitals brings, so the crystal may be unstable against one.", "The hull is built from a list of measured and predicted phases of these elements, in the same method. Most of those were relaxed by a learned potential and then loosely by DFT, which in a few left the potential's cell as it was.", "In our tests the cohesive energies of 22 transition metals missed by 0.4 eV per atom on average, and a compound carries its elements' errors in proportion.", "In a wide-gap oxide of Ti, V, Nb, Ta, Mo or W, the gap in r²SCAN is typically 0 to 15% below the measured edge of absorption, by our tests."], "structure": {"cell": {"a": 5.216, "c": 10.322}, "sites": [["La", "2b", 0, 0, 0], ["Ti", "2c", "1/3", "2/3", 0.25], ["Nb", "2d", "2/3", "1/3", 0.25], ["O", "12i", 0.0035, 0.3758, 0.1444]], "relaxed_in": "r²SCAN", "before_relaxation": {"source": "a calculated one from the Alexandria database", "space_group": "P-31c", "cell": {"a": 5.266, "c": 10.377}, "sites": [["La", "2b", 0, 0, 0], ["Ti", "2c", "1/3", "2/3", 0.25], ["Nb", "2d", "2/3", "1/3", 0.25], ["O", "12i", 0.0051, 0.3735, 0.1438]]}}, "values": {"formation_energy_eV_per_atom": -3.372, "energy_above_hull_meV_per_atom": 23, "cohesive_energy_eV_per_atom": 6.94, "band_gap_eV": 3.87, "gap_is_direct": false, "least_direct_gap_eV": 3.92, "density_g_per_cm3": 5.13, "volume_Å3_per_atom": 13.51, "magnetic_order": "none", "dimensions_of_bonding": 3, "is_polar": false, "nearest_neighbours_Å": {"Ti–O": 1.96, "Nb–O": 1.98, "La–O": 2.46}, "neighbours": {"La": "6 O at 2.46 Å [LaO₆ octahedron, angles 87 to 93°]", "Ti": "6 O at 1.96 Å [TiO₆ octahedron, angles 81 to 96°]", "Nb": "6 O at 1.98 Å [NbO₆ octahedron, angles 80 to 96°]", "O": "1 Ti at 1.96 Å, 1 Nb at 1.98 Å (Ti–O–Nb 100°) and 1 La at 2.46 Å"}, "shortest_distances_of_other_pairs_Å": {"Ti–Nb": 3.01, "La–Ti": 3.97, "La–Nb": 3.97}, "lowest_mixture_of_other_formulas": [{"formula": "LaNbO4", "space_group": "C2/c", "share_of_atoms": 0.667, "formation_energy_eV_per_atom": -3.424, "structure_is_from": "the Materials Project"}, {"formula": "TiO2", "space_group": "I4_1/amd", "share_of_atoms": 0.333, "formation_energy_eV_per_atom": -3.326, "structure_is_from": "the Materials Project"}], "energy_above_that_mixture_meV_per_atom": 20}, "notes_on_the_results": {"notes": ["Through its 6 O, La shares corners with 6 Ti and 6 Nb. Through its 6 O, Ti shares edges with 3 Nb, and corners with 6 La. Through its 6 O, Nb shares edges with 3 Ti, and corners with 6 La.", "The formation energy is relative to double hcp La, ω-Ti (lower in r²SCAN than its usual form), bcc Nb and O₂ molecules.", "The crystal lies 23 meV per atom above another structure of this formula, one from the Materials Project in space group Pna2_1. That structure has a formation energy of −3.395 eV per atom and 12.6 Å³ per atom, and is listed with 36 atoms in its primitive cell. On its own mesh of k-points, that structure's gap is 3.4 eV in r²SCAN.", "The TiO₂ in the mixture lies 14 meV per atom below its usual form, which is in space group P4_2/mnm (COD 9001681).", "No moments survive from a start with parallel spins.", "The band gap is indirect, from Γ to a point near k = (0.62, −0.25, 0.13). The least direct gap lies at a point near k = (0.59, −0.18, 0.12). Here k is in the reciprocal axes of the conventional cell."]}, "run_times": {"relaxation_and_ground_state": ["The learned potential PET-MAD, first guess at the structure, which DFT may not use (18 atoms): 14 s on 4 vCPUs (AMD EPYC).", "r²SCAN single point, 2 runs (18 atoms): 14 s (48 k-points, spin-polarised) and 16 s (196 k-points) on 4 vCPUs (AMD EPYC).", "r²SCAN relaxation (18 atoms, 48 k-points, 5 steps): 11 s on 4 vCPUs (AMD EPYC).", "r²SCAN single point with band energies, 3 runs (18 atoms, 48 k-points): from 14 s (bands at 12 k-points) to 21 s (bands at 35 k-points) on 4 vCPUs (AMD EPYC), summing to 53 s.", "Together these used 7.2 vCPU-minutes."]}}